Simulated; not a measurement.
{"formula": "Cd2SnSiAs4", "space_group": "I-42m", "property": "plasma frequency and Fermi velocity", "method": {"name": "r²SCAN+rVV10", "program": "The DFT code and BoltzTraP2 26.3.1", "known_error": "In our tests on 28 metals, its plasma frequencies missed the measured ones by 13% in the median and were mostly too high, most of all in the magnets Fe and FeSn, at 1.7 and 2.6 times the measured."}, "caution": "Some of these results are doubtful; see the notes after them.", "structure": {"cell": {"a": 5.803, "c": 12.229}, "sites": [["Cd", "4d", 0, 0.5, 0.25], ["Sn", "2a", 0, 0, 0], ["Si", "2b", 0, 0, 0.5], ["As", "8i", 0.2289, 0.2289, 0.3814]], "relaxed_in": "r²SCAN+rVV10", "starting_structure": "a calculated one from the Alexandria database"}, "values": {"plasma_frequency_eV": null, "rms_fermi_velocity_1e5_m_per_s": null, "resistivity_times_mean_free_path_1e-16_ohm_m2": null}, "ground_state": {"method": "r²SCAN+rVV10", "program": "dft", "energy_above_hull_meV_per_atom": 48, "magnetic_order": "none"}, "notes_on_the_results": {"notes": ["BoltzTraP2 interpolated the bands from 11661 irreducible k-points. The sums over the Fermi surface are at 300 K, without spin–orbit coupling. The plasma frequency is Drude's, unscreened. All electrons are taken to have one mean free path λ, which isn't calculated. Correlations that make electrons heavier are left out. The figures below failed a check, so they are only a guide, and aren't given as values.", "The plasma frequency is 0.32 eV in the ab plane and 0.24 along c, with a root mean square of 0.30. The root-mean-square velocity is 2.95 × 10⁵ m/s.", "The resistivity times λ is 1700 × 10⁻¹⁶ Ω m² in the ab plane and 2500 along c, with a harmonic mean of 1900. A product of over 999 isn't given as a value, since it is only rough, and the k-mesh's noise can make it far too low.", "With under 0.02 states per eV and atom at the Fermi level the sums are unsure, since the k-meshes may miss or misjudge such small pockets of carriers. The valence and conduction bands overlap by next to nothing, if at all, so the number of carriers depends strongly on the temperature.", "The remaining notes are on the crystal's structure and ground state.", "Another structure of this formula, one from OQMD in space group I-4, lies 46 meV per atom below the crystal.", "The ground state's bands, in r²SCAN+rVV10, touch or overlap only slightly, and that functional can close a real gap."]}, "run_times": {"this_property": ["r²SCAN+rVV10 single point with band energies (8 atoms, 245 k-points, bands at 46 k-points): 23 s on 4 vCPUs (AMD EPYC).", "r²SCAN+rVV10 single point with band energies, 16 runs (8 atoms, 245 k-points): from 11 s (bands at 105 k-points) to 2.0 min (bands at 2,915 k-points) on 16 vCPUs (AMD EPYC), summing to 14 min.", "BoltzTraP2, band interpolation and Boltzmann transport, 5 runs (8 atoms, 3 bands): from 2 s (46 irreducible k-points) to 20 s (1,590 irreducible k-points) on 4 vCPUs (AMD EPYC), summing to 33 s.", "BoltzTraP2, band interpolation and Boltzmann transport, 2 runs (8 atoms, 3 bands): 2.0 min (4,408 irreducible k-points) and 15 min (11,661 irreducible k-points) on 32 vCPUs (AMD EPYC).", "Together these used 13 vCPU-hours."]}}